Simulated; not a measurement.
{"formula": "Cs2RbInSb2", "space_group": "Ibam", "property": "relaxed structure and formation energy", "method": {"name": "r²SCAN+rVV10", "program": "dft"}, "notes": ["The values with spin–orbit coupling rest on a further run, with no atom moved. All the others leave it out.", "The hull is built from a list of measured and predicted phases of these elements, in the same method. Most of those were relaxed by a learned potential and then loosely by DFT, which in a few left the potential's cell as it was.", "The formation energy is relative to bcc Cs, bcc Rb, fcc In and rhombohedral Sb.", "Our list of phases has no other structure of this formula, so none was compared.", "Without spin–orbit coupling, a narrow gap in r²SCAN+rVV10 of a compound of Sb, Te, Hg or Tl can be too wide as well as too narrow."], "values": {"formation_energy_eV_per_atom": -0.612, "energy_above_hull_meV_per_atom": 0, "cohesive_energy_eV_per_atom": 2.38, "band_gap_eV": 1.05, "gap_is_direct": false, "least_direct_gap_eV": 1.09, "density_g_per_cm3": 4.47, "volume_Å3_per_atom": 43.92, "magnetic_order": "none", "formation_energy_with_spin_orbit_eV_per_atom": -0.614, "band_gap_with_spin_orbit_eV": 1.0, "least_direct_gap_with_spin_orbit_eV": 1.07, "dimensions_of_bonding": 3, "is_polar": false, "nearest_neighbours_Å": {"In–Sb": 2.93, "Rb–Sb": 3.6, "Cs–Sb": 3.77}, "neighbours": {"Cs": "5 Sb at 3.77 to 4.44 Å, 2 In at 3.95 Å, 2 Rb at 4.05 Å and 2 Cs at 4.62 Å [1 more Sb at 4.97 Å]", "Rb": "4 Sb at 3.60 Å, 2 Rb at 3.80 Å and 4 Cs at 4.05 Å", "In": "4 Sb at 2.93 Å, 2 In at 3.80 Å and 4 Cs at 3.95 Å", "Sb": "2 In at 2.93 Å (81° apart), 2 Rb at 3.60 Å and 4 Cs (1 at 3.77, 1 at 3.92 and 2 at 4.02 Å) [1 more Cs at 4.44 Å]"}, "lowest_mixture_of_other_formulas": [{"formula": "Rb7In2Sb5", "space_group": "P2_1/m", "share_of_atoms": 0.333, "formation_energy_eV_per_atom": -0.567, "structure_is_by_analogy": true}, {"formula": "Cs3InSb2", "space_group": "Ibam", "share_of_atoms": 0.286, "formation_energy_eV_per_atom": -0.61, "structure_is_from": "OQMD"}, {"formula": "Cs6InSb3", "space_group": "P2_1/m", "share_of_atoms": 0.238, "formation_energy_eV_per_atom": -0.642, "structure_is_by_analogy": true}, {"formula": "CsInSb", "space_group": "C2/m", "share_of_atoms": 0.143, "formation_energy_eV_per_atom": -0.545, "structure_is_by_analogy": true}], "energy_above_that_mixture_meV_per_atom": -18}, "structure": {"cell": {"a": 8.365, "b": 16.575, "c": 7.602}, "sites": [["Cs", "8j", 0.2383, 0.3291, 0], ["Rb", "4a", 0, 0, 0.25], ["In", "4b", 0.5, 0, 0.25], ["Sb", "8j", 0.1872, 0.5955, 0]], "relaxed_in": "r²SCAN+rVV10", "before_relaxation": {"source": "a calculated one from the Alexandria database", "space_group": "Ibam", "cell": {"a": 8.71, "b": 16.775, "c": 7.754}, "sites": [["Cs", "8j", 0.2157, 0.3267, 0], ["Rb", "4a", 0, 0, 0.25], ["In", "4b", 0.5, 0, 0.25], ["Sb", "8j", 0.1881, 0.5924, 0]]}}, "notes_on_the_results": {"notes": ["DFT reaches this structure both by itself and after a learned potential has taken the relaxation's first steps. No distortion of lower symmetry was looked for, except any that an order of spins or orbitals brings, so the crystal may be unstable against one.", "The relaxed crystal is itself among the listed phases, one from Alexandria.", "No moments survive from a start with parallel spins.", "The band gap is indirect, from a point near k = (0, 0.5, 0) to Γ. At their nearest, the two edges' k-points lie 0.19 Å⁻¹ apart. The least direct gap lies at Γ. Here k is in the reciprocal axes of the conventional cell."], "on_the_method": {"known_error": "On compounds with a large volume per atom in our tests, it missed measured formation enthalpies by 0.06 eV per atom and volumes by 1.7% on average. Its competing phases and elements may have used any of our builds. Put on one zero, their energies agreed within 0.13 meV per atom in nine of ten, but about one magnetic run in fifty ended in another state."}}, "run_times": {"relaxation_and_ground_state": ["The learned potential PET-MAD, first guess at the structure, which DFT may not use (12 atoms): 11 s on 4 vCPUs (AMD EPYC).", "r²SCAN+rVV10 single point, 3 runs (12 atoms, 16 k-points): from 11 s to 19 s (spin-polarised) on 4 vCPUs (Intel Xeon), summing to 48 s.", "r²SCAN+rVV10 relaxation, 2 runs (12 atoms, 16 k-points): 27 s (5 steps) and 31 s (7 steps) on 4 vCPUs (Intel Xeon).", "r²SCAN+rVV10 relaxation (12 atoms, 75 k-points, 2 steps): 5 s on 16 vCPUs (Intel Xeon).", "r²SCAN+rVV10 single point with band energies (12 atoms, 16 k-points, bands at 33 k-points): 13 s on 16 vCPUs (Intel Xeon).", "r²SCAN+rVV10 single point with band energies (12 atoms, 16 k-points, bands at 12 k-points): 18 s on 4 vCPUs (Intel Xeon).", "r²SCAN+rVV10+SOC single point with band energies (12 atoms, 16 k-points, bands at 11 k-points): 14 s on 16 vCPUs (AMD EPYC).", "Together these used 18 vCPU-minutes."]}}